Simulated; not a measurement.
{"formula": "TlHgInF2", "space_group": "P2_1/m", "property": "relaxed structure and formation energy", "method": {"name": "r²SCAN+rVV10", "program": "our DFT code"}, "notes": ["The hull is built from a list of measured and predicted phases of these elements, in the same method. Most of those were relaxed by a learned potential and then loosely by DFT, which in a few left the potential's cell as it was.", "Without spin–orbit coupling, which lowers free atoms of Tl, Pb, Bi and Po, the cohesive energy is too high.", "A label such as F1 counts that element's sites, in the structure's order.", "Our list of phases has no other structure of this formula, so none was compared."], "caution": "Some of these results are doubtful; see the notes after them.", "structure": {"cell": {"a": 7.23, "b": 3.656, "c": 8.762, "beta": 106.65}, "sites": [["Tl", "2e", 0.2172, 0.25, 0.43], ["Hg", "2e", 0.556, 0.25, 0.7856], ["In", "2e", 0.1955, 0.25, 0.9223], ["F", "2e", 0.0458, 0.25, 0.6618], ["F", "2e", 1.0055, 0.25, 0.1109]], "relaxed_in": "r²SCAN+rVV10", "before_relaxation": {"source": "a calculated one from the Alexandria database", "space_group": "P2_1/m", "cell": {"a": 7.813, "b": 4.15, "c": 8.586, "beta": 105.59}, "sites": [["Tl", "2e", 0.1863, 0.25, 0.4144], ["Hg", "2e", 0.5488, 0.25, 0.7748], ["In", "2e", 0.1844, 0.25, 0.9293], ["F", "2e", 0.0276, 0.25, 0.6563], ["F", "2e", 0.9833, 0.25, 0.1022]]}}, "values": {"formation_energy_eV_per_atom": -1.472, "energy_above_hull_meV_per_atom": 91, "cohesive_energy_eV_per_atom": 2.97, "band_gap_eV": 0.08, "gap_is_direct": false, "least_direct_gap_eV": 0.62, "density_g_per_cm3": 8.35, "volume_Å3_per_atom": 22.19, "magnetic_order": "none", "formation_energy_with_spin_orbit_eV_per_atom": -1.431, "band_gap_with_spin_orbit_eV": 0.0, "states_at_fermi_level_with_spin_orbit_per_eV_per_atom": 0.012, "dimensions_of_bonding": 3, "is_polar": false, "nearest_neighbours_Å": {"In–F": 2.23, "Tl–F": 2.59, "Hg–In": 3.17}, "neighbours": {"Tl": "4 F (2 at 2.59, 1 at 2.67 and 1 at 2.78 Å) and 3 Hg at 3.37 Å [TlF₄, all to one side, with angles of 63, 77, 90 and 122°]", "Hg": "3 In (1 at 3.17 and 2 at 3.24 Å) and 3 Tl at 3.37 Å", "In": "4 F (1 at 2.23, 2 at 2.30 and 1 at 2.43 Å) and 3 Hg (1 at 3.17 and 2 at 3.24 Å) [InF₄, all to one side, with angles of 68, 77, 105 and 120°]", "F1": "1 In at 2.23 Å and 3 Tl (2 at 2.59 and 1 at 2.67 Å)", "F2": "3 In (2 at 2.30 and 1 at 2.43 Å) and 1 Tl at 2.78 Å"}, "shortest_distances_of_other_pairs_Å": {"Tl–Tl": 3.66, "Hg–Hg": 3.66, "In–In": 3.66}, "lowest_mixture_of_other_formulas": [{"formula": "TlInF3", "space_group": "I4/mmm", "share_of_atoms": 0.667, "formation_energy_eV_per_atom": -2.329, "structure_is_by_analogy": true}, {"formula": "Hg3Tl", "space_group": "Pm-3m", "share_of_atoms": 0.178, "formation_energy_eV_per_atom": -0.037, "structure_is_from": "the Materials Project"}, {"formula": "HgIn", "space_group": "R-3m", "share_of_atoms": 0.089, "formation_energy_eV_per_atom": -0.027, "structure_is_from": "the Materials Project"}, {"formula": "HgTlIn", "space_group": "Pnma", "share_of_atoms": 0.067, "formation_energy_eV_per_atom": -0.023, "structure_is_by_analogy": true}], "energy_above_that_mixture_meV_per_atom": 91}, "notes_on_the_results": {"notes": ["DFT reaches this structure both by itself and after a learned potential has taken the relaxation's first steps. No distortion of lower symmetry was looked for, except any that an order of spins or orbitals brings, so the crystal may be unstable against one.", "The values with spin–orbit coupling rest on a further run, with no atom moved. All the others leave it out. In our tests on six compounds, our DFT code and VASP differed by 0.01 eV per atom on average in the coupling's effect on the formation energy. The states at the Fermi level that it has with the coupling are averaged over about 0.1 eV, and the mesh of k-points doesn't resolve so few.", "With a gap as narrow as this crystal's, r²SCAN+rVV10 can put the wrong valley lowest, as it does in Ge.", "Through its 4 F, Tl shares edges with 2 Tl and 2 In, and corners with 2 Tl (Tl–F–Tl 90°) and 2 In. Through its 4 F, In shares edges with 2 Tl and 2 In, and corners with 2 Tl and 2 In (In–F–In 105°). That count leaves out Hg.", "The formation energy is relative to hcp Tl, solid Hg, fcc In and F₂ molecules.", "No moments survive from a start with parallel spins.", "The band gap is indirect, from a point near k = (0.5, 0.23, 0) to a point near k = (0.49, 0.43, 0). The least direct gap lies at the zone-boundary point k = (0.5, 0, 0). Here k is in the reciprocal axes of the conventional cell.", "With spin–orbit coupling any gap is at most 0.01 eV.", "In r²SCAN+rVV10, a gap as narrow as this crystal's is often half the real one, or less."], "on_the_method": {"known_error": "On compounds with a large volume per atom in our tests, it missed measured formation enthalpies by 0.06 eV per atom and volumes by 1.7% on average. Its competing phases and elements may have used any of our builds. Put on one zero, their energies agreed within 0.13 meV per atom in nine of ten, but about one magnetic run in fifty ended in another state."}}, "run_times": {"relaxation_and_ground_state": ["The learned potential PET-MAD, first guess at the structure, which DFT may not use (10 atoms): 14 s on 4 vCPUs (AMD EPYC).", "Our DFT code, r²SCAN+rVV10 single point, 3 runs (10 atoms): from 13 s (60 k-points) to 16 s (36 k-points, spin-polarised) on 4 vCPUs (Intel Xeon), summing to 45 s.", "Our DFT code, r²SCAN+rVV10 single point, 2 runs (10 atoms, 192 k-points): 8 to 16 s each on 16 vCPUs (Intel Xeon).", "Our DFT code, r²SCAN+rVV10 relaxation, 4 runs (10 atoms): from 10 s (180 k-points, 2 steps) to 16 s (72 k-points, 11 steps) on 16 vCPUs (Intel Xeon), summing to 53 s.", "Our DFT code, r²SCAN+rVV10 relaxation (10 atoms, 24 k-points, 9 steps): 27 s on 4 vCPUs (Intel Xeon).", "Our DFT code, r²SCAN+rVV10 single point with band energies, 3 runs (10 atoms, 120 k-points): from 7 s (bands at 23 k-points) to 12 s (bands at 46 k-points) on 16 vCPUs (Intel Xeon), summing to 31 s.", "Our DFT code, r²SCAN+rVV10+SOC single point with band energies (10 atoms, 60 k-points, bands at 15 k-points): 8 s on 16 vCPUs (Intel Xeon).", "Our DFT code, r²SCAN+rVV10+SOC single point with density of states (10 atoms, 96 k-points, 768-point k-mesh for the density of states): 43 s on 16 vCPUs (Intel Xeon).", "Together these used 48 vCPU-minutes."]}}